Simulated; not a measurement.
{"formula": "Ta2RhAu", "space_group": "P4mm", "property": "electric field gradients and quadrupole couplings", "method": {"name": "r²SCAN", "program": "dft", "known_error": "These runs use's own PAW data, which differ from the ground state's."}, "notes": ["The gradients are for atoms at rest. Vzz is the tensor's principal value of largest size. A coupling is the size of eQVzz/h, for the isotope's tabulated quadrupole moment Q (Stone, IAEA, INDC(NDS)-0833, 2021). A site's number counts its element's sites in the structure's order.", "Spin–orbit coupling is left out, which can move the gradients at and beside Ta and Au. In our tests it moved some heavy elements' by next to nothing, and Bi's in Bi₂Se₃ by over half."], "caution": "Some of these results are doubtful; see the notes after them.", "structure": {"cell": {"a": 3.299, "c": 6.147}, "sites": [["Ta", "1a", 0, 0, 0], ["Ta", "1b", 0.5, 0.5, 0.2856], ["Rh", "1a", 0, 0, 0.4922], ["Au", "1b", 0.5, 0.5, 0.7596]], "relaxed_in": "r²SCAN", "starting_structure": "a calculated one from the Alexandria database"}, "values": {"sites": {"Ta1": {"Vzz_1e21_V_per_m2": 2.82, "asymmetry": 0.0, "isotope": "181Ta", "quadrupole_coupling_size_MHz": 216, "highest_NQR_line_MHz": 46.4}, "Ta2": {"Vzz_1e21_V_per_m2": 9.9, "asymmetry": 0.0, "isotope": "181Ta", "quadrupole_coupling_size_MHz": 758, "highest_NQR_line_MHz": 163}, "Rh": {"Vzz_1e21_V_per_m2": -10.8, "asymmetry": 0.0}, "Au": {"Vzz_1e21_V_per_m2": -11.0, "asymmetry": 0.0, "Vzz_axis": "along c (towards a neighbouring Ta)", "isotope": "197Au", "quadrupole_coupling_size_MHz": 145, "highest_NQR_line_MHz": 72.7}}}, "ground_state": {"method": "r²SCAN", "program": "dft", "energy_above_hull_meV_per_atom": 26, "magnetic_order": "none"}, "notes_on_the_results": {"notes": ["By Löwdin's projections in the DFT code, Au's d orbitals hold 9.48 electrons, and dxy + dx²−y² − (dxz + dyz)/2 − dz² is +0.04, with z along the axis of Vzz. These counts move charge from anions to cations, so they compare only between sites with like neighbours, and to about 0.03 electron. A positive imbalance makes Vzz more positive, but uneven p orbitals, which aren't counted, often outweigh it.", "The gradient at Au is less sure than the known error says. Those of linear gold(I) were 11 to 38% too small, and those of square-planar gold(III) up to 1.9 mm/s off, most of all where the measured one is near zero.", "At Ta1, Ta2 and Rh, a coarser mesh of k-points may change the gradient by up to a quarter, or by 0.04 × 10²¹ V/m² where it is small."]}, "run_times": {"this_property": ["r²SCAN single point with electric field gradients (4 atoms, 14,976 k-points): 2.1 min on 4 vCPUs (Intel Xeon).", "r²SCAN single point with electric field gradients on a coarser k-mesh as a check (4 atoms, 5,832 k-points): 73 s on 4 vCPUs (Intel Xeon).", "r²SCAN single point (4 atoms, 3,150 k-points): 28 s on 4 vCPUs (AMD EPYC).", "Together these used 15 vCPU-minutes."]}}